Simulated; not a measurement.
{"formula": "La2CuAu", "space_group": "Amm2", "property": "optical response and colour of a metal", "method": {"name": "r²SCAN", "program": "dft", "known_error": "In our tests on 21 metals, its reflectance near 633 nm missed the measured one by 4 percentage points in the median, but by 19 to 28 in copper, TiN and AuAl₂, and in an earlier test by 38 in VN."}, "notes": ["The spectrum is that of independent particles, without local fields or spin–orbit coupling. The free electrons' damping isn't calculated, but taken as 0.1 eV. The transitions between bands are smeared by 0.1 eV, and their lifetimes, which would smooth peaks and dips, are left out.", "A reflectance is a flat surface's at normal incidence, and the colour is that of its mirror reflection in daylight. They and ε are means over polarisations. The film is free-standing and has that mean ε, and the sunlight is AM1.5G. The sphere is far smaller than the wavelength, and a value for a range is a mean over photon energy. The dip is the lowest clear local minimum from 390 to 750 nm, and its place is only rough.", "r²SCAN puts the filled d bands of Cu and Au too high, so any transitions from them begin too low, in a true metal by some tenths of an eV. r²SCAN misplaces the f levels of La, so the transitions from or to them are unreliable.", "The lowest plasmon is taken as the first energy at which ε₁ rises through zero with an ε₂ under 2, or under 5 if that zero is sharp. The strongest peak of energy loss can lie far higher. Over 8 eV ε₁ often grazes zero, so the plasmon can be many eV wide, and another zero could have counted. Its energy hasn't been tested against measurement."], "values": {"unscreened_plasma_energy_of_free_electrons_eV": 3.63, "least_unscreened_plasma_energy_over_polarisations_eV": 3.57, "polarisation_of_plasmon_and_onset": "none, as they are those of the mean ε", "lowest_plasmon_eV": 11.62, "interband_onset_eV": null, "reflectance_percent": {"450 nm": 41, "550 nm": 59, "633 nm": 64, "650 nm": 64}, "permittivity_at_633_nm": {"ε1": -9.6, "ε2": 12}, "dip_in_reflectance": {"wavelength_nm": 410, "reflectance_percent": 36}, "interband_ε2": {"0.5 eV": 85, "0.75 eV": 53, "1 eV": 39, "1.25 eV": 31, "1.5 eV": 20, "2 eV": 11, "3 eV": 7.5, "5 eV": 5.0}, "plasmonic_quality_−ε1/ε2_at_633_nm": 0.78, "colour_CIELAB": {"L*": 81, "a*": 1, "b*": 18, "C*": 18}, "sunlight_absorbed_by_an_opaque_piece_percent": 37, "daylight_through_a_10_nm_film_percent": 42, "width_of_hyperbolic_range_eV": 0.0, "absorption_of_a_small_sphere_in_water_um2_per_um3": {"400 to 700 nm": 28, "700 to 1350 nm": 5.3}, "mean_interband_ε2_from_800_to_2500_nm": 43}, "structure": {"cell": {"a": 4.703, "b": 3.971, "c": 11.388}, "sites": [["La", "2a", 0, 0, 0], ["La", "2b", 0.5, 0, 0.2714], ["Cu", "2a", 0, 0, 0.7121], ["Au", "2b", 0.5, 0, 0.5591]], "relaxed_in": "r²SCAN", "starting_structure": "a calculated one from the Alexandria database"}, "ground_state": {"method": "r²SCAN", "program": "dft", "energy_above_hull_meV_per_atom": 19, "magnetic_order": "none"}, "notes_on_the_results": {"notes": ["The free electrons' plasma energy is 3.63 eV (3.6 along a, 3.7 along b and 3.6 along c). The mean ε₁ first rises through zero at 2.92 eV, but with an ε₂ of 7.2 that is too damped to count as a plasmon. The lowest zero that is sharp, or has little loss, is the plasmon at 11.62 eV. By axis, the lowest plasmons are: none under 8 eV (a zero at 2.55 eV is too damped) along a, none under 8 eV (a zero at 3.00 eV is too damped) along b and 4.71 eV along c.", "Up to 8 eV, the mean ε₂ of the transitions between bands has a local peak of 6.2 at 5.4 eV. It is already over 1 at 0.3 eV, the lowest energy that is looked at, so no onset is given. A clear window, in which it stays under 1 just above the plasmon, is looked for only where the plasmon lies under 5 eV.", "At 633 nm, by axis, ε is −4.7 + 11i along a, −13 + 12i along b and −11 + 14i along c. Depending on the polarisation, it reflects 54% along a, 72% along b and 67% along c, a contrast of 18 points.", "Between 0.5 and 5 eV, a small sphere of it in water absorbs with its most prominent peak at 4.60 eV, where its cross-section for each volume is 83 μm² per μm³ and ε is −2.7 + 4.3i for the polarisation that absorbs most. The sphere's plasmon needs ε₁ near −3.5 and a small ε₂.", "From 2.56 eV to 3.88 eV, ε₁ is negative for one polarisation and positive for another, and that is the widest of several such stretches. But to count as hyperbolic it has to be larger in size than ε₂ in both, and no such range is 0.05 eV wide. Within that stretch it comes nearest at 3.31 eV, where ε is 1.9 + 9.1i along a, −1.8 + 8.3i along b and −1.5 + 7.7i along c.", "The remaining notes are on the crystal's structure and ground state.", "The crystal's relaxation began in space group Pm with 4 atoms in the primitive cell, and ended within 0.03 Å of the higher symmetry of space group Amm2.", "Another structure of this formula, one from OQMD in space group Pmn2_1, lies 7 meV per atom below the crystal."]}, "run_times": {"this_property": ["r²SCAN single point with independent-particle optics (4 atoms, 588 k-points, 294-point k-mesh for the optics, 86 bands, k·p interpolation between the k-points): 2.6 min on 4 vCPUs (Intel Xeon)."]}}